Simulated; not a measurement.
{"formula": "KSrBi", "space_group": "Pnma", "property": "Bader charges", "method": {"name": "r²SCAN+rVV10, with Bader's analysis of the density", "program": "our DFT code", "known_error": "In our tests on over 100 crystals, our DFT code's and VASP's mean charges of an element differed by 0.01 e in the median, and by about 0.3 e at most, in perchlorates, where our DFT code's match a calculation with all the electrons."}, "notes": ["A Bader charge is not an oxidation state: in a salt it's usually smaller, and in an alloy it also counts how the atoms share the space.", "Our own script averages the atoms' charges, and gives any maximum of the density on a bond between two like atoms of a non-metal or metalloid to those atoms.", "The values leave out spin–orbit coupling.", "The remaining notes are on the crystal's structure and ground state.", "Without spin–orbit coupling, the gap in r²SCAN+rVV10 of a compound of Pb, Bi or Po can be far wider than the real one, as it is in PbTe and Bi₂Te₃.", "With spin–orbit coupling a gap in r²SCAN+rVV10 is usually too narrow, so it needn't be nearer the real one than the gap without."], "values": {"mean_charges_e": {"K": 0.73, "Sr": 1.33, "Bi": -2.06}, "mean_basin_volumes_Å3": {"K": 25.5, "Sr": 24.8, "Bi": 72.7}}, "structure": {"cell": {"a": 8.99, "b": 5.53, "c": 9.904}, "sites": [["K", "4c", 0.0137, 0.25, 0.1786], ["Sr", "4c", 0.1543, 0.25, 0.5811], ["Bi", "4c", 0.2782, 0.25, 0.8992]], "relaxed_in": "r²SCAN+rVV10", "starting_structure": "a calculated one from the Open Quantum Materials Database"}, "ground_state": {"method": "r²SCAN+rVV10", "program": "our DFT code", "energy_above_hull_meV_per_atom": 0, "magnetic_order": "none"}, "run_times": {"this_property": ["Our DFT code, r²SCAN+rVV10 single point with Bader charges (12 atoms, 90 k-points): 69 s on 4 vCPUs (Intel Xeon)."]}}